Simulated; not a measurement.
{"formula": "Y4C7", "space_group": "P2_1/c", "property": "electron–phonon coupling and superconductivity", "method": {"name": "An attempt at harmonic phonons and their coupling to the electrons by linear response in PBEsol, without spin–orbit coupling, and then at the isotropic Eliashberg equations, with an assumed μ* of 0.13, the conventional value (arXiv:cond-mat/9604124), which we take at the phonons' root mean square energy", "program": "dft", "known_error": "In our tests on 33 superconductors, which were without spin–orbit coupling, it missed the measured transition temperatures by a factor of about two on average, and 19 values of λ that are inferred from experiment by a factor of 1.4. Those runs had passed the checks that this one failed."}, "notes": ["It's in PBEsol since the DFT code's linear response in r²SCAN could have outlasted the time that we give a run."], "caution": "Some of these results are doubtful; see the notes after them.", "structure": {"cell": {"a": 3.712, "b": 13.71, "c": 6.471, "beta": 104.61}, "sites": [["Y", "4e", 0.0542, 0.1632, 0.1605], ["Y", "4e", 0.3675, 0.0553, 0.7397], ["C", "2a", 0, 0, 0], ["C", "4e", 0.2667, 0.6049, 0.0495], ["C", "4e", 0.3805, 0.6964, 0.0472], ["C", "4e", 0.4674, 0.2162, 0.9237]], "relaxed_in": "r²SCAN", "starting_structure": "a calculated one from the Materials Project"}, "values": {"electron_phonon_coupling_lambda": null, "superconducting_temperature_K": null}, "ground_state": {"method": "r²SCAN", "program": "dft", "energy_above_hull_meV_per_atom": 0, "magnetic_order": "none"}, "notes_on_the_results": {"notes": ["No value is given. It is a semimetal or a poor metal, with a plasma energy of 1.0 eV in PBEsol, whose few carriers depend too much on the functional and the mesh.", "The run's numbers follow all the same. They may be far off.", "The DFT code relaxed the crystal again in PBEsol, where its volume is 2.9% smaller. Linear response gave its harmonic phonons and their coupling to the electrons, on a mesh that stands for a supercell 11 Å wide. The electrons' smearing of 0.4 eV, with which the phonons were calculated, can hide a weak charge-density wave. For the sums over the Fermi surface, the phonons and their coupling were interpolated onto a much denser mesh.", "Coupling: λ = 0.10, with 0.03 states per eV per atom at PBEsol's Fermi level. The phonons that couple have a logarithmic mean of 28.4 meV and a root mean square of 41.0 meV, so λ⟨ω²⟩ = 175 meV². That product goes inversely as the mass of the atoms that move, so it weighs light atoms most, and compares the strength of scattering only between crystals of like masses. The highest phonon is 218.5 meV.", "Phonons under 32.5 meV give half of λ. By wavevector, the 11% of the zone that couples most strongly gives half. The three lowest of the 66 branches give 10%. By the atoms that move, Y gives 0.04 and C gives 0.06.", "Transition: the isotropic Eliashberg equations give none down to 0.1 K with an assumed repulsion of μ* = 0.13, or even 0.10.", "The coupling makes the electrons 1 + λ = 1.10 times as heavy, and with that their heat capacity over the temperature is γ = 0.89 mJ/(mol K²) per formula unit. The bands alone give a plasma energy of E = 1.0 eV and a Fermi speed of v = 0.41 × 10⁶ m/s, in the mean over directions. With no isotropic transition, no gap, penetration depth or coherence length is given.", "With an eighth of the points on the mesh for the Fermi surface, λ comes out 17% lower. That is usually mostly the coarser mesh's own error, and no error bar. The full mesh's density of states is within 3% of the converged one. The phonons' own mesh wasn't refined. At q = (0, 0.5, 0), q = (0, 0.5, 0.5), q = (0.5, 0, 0), q = (0.5, 0, −0.5), q = (0.5, 0.5, 0) and q = (0.5, 0.5, −0.5) in the reciprocal axes of the cell that is given, where a distortion would double the primitive cell, the phonons are merely interpolated, so an instability there could be missed.", "The remaining notes are on the crystal's structure and ground state.", "The ground state's bands, in r²SCAN, touch or overlap only slightly, and that functional can close a real gap."]}, "run_times": {"this_property": ["PBEsol single point (22 atoms, 30 k-points): 9 s on 4 vCPUs (AMD EPYC).", "PBEsol single point (22 atoms, 288 k-points): 14 s on 16 vCPUs (AMD EPYC).", "PBEsol relaxation (22 atoms, 120 k-points, 7 steps): 18 s on 16 vCPUs (AMD EPYC).", "PBEsol DFPT electron–phonon coupling with its ground state, Boltzmann resistivity and Eliashberg equations (22 atoms, 162 k-points, 6-point q-mesh, 3,072-point fine k- and q-mesh): 5.2 h on 60 vCPUs (Intel Xeon).", "Together these used 313 vCPU-hours."]}}